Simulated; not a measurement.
{"formula": "Sc3PtCu2", "space_group": "P-3m1", "property": "electric field gradients and quadrupole couplings", "method": {"name": "r²SCAN", "program": "dft", "known_error": "In our tests on 74 crystals, 83 quadrupole couplings of various elements lay typically 10% from the measured ones, and within 25% four times in five, though small ones can be far off."}, "notes": ["Spin–orbit coupling is left out, which can move the gradients at and beside Pt. In our tests it moved some heavy elements' by next to nothing, and Bi's in Bi₂Se₃ by over half."], "caution": "Some of these results are doubtful; see the notes after them.", "structure": {"cell": {"a": 4.595, "c": 11.285}, "sites": [["Sc", "2c", 0, 0, 0.2489], ["Sc", "2d", "1/3", "2/3", 0.0834], ["Sc", "2d", "1/3", "2/3", 0.5843], ["Pt", "2d", "1/3", "2/3", 0.3355], ["Cu", "1a", 0, 0, 0], ["Cu", "1b", 0, 0, 0.5], ["Cu", "2d", "1/3", "2/3", 0.8393]], "relaxed_in": "r²SCAN", "starting_structure": "a calculated one from the Alexandria database"}, "values": {"sites": null}, "ground_state": {"method": "r²SCAN", "program": "dft", "energy_above_hull_meV_per_atom": 0, "magnetic_order": "none"}, "notes_on_the_results": {"notes": ["The gradients are for atoms at rest. Vzz is the tensor's principal value of largest size, in 10²¹ V/m², and η its asymmetry. A site's number counts its element's sites in the structure's order. None is given as a value, since a gradient at Pt didn't settle.", "The gradient at Pt didn't settle, since its Vzz of about −0.79 changes by 0.23 on a coarser mesh of k-points.", "Vzz at other sites: Sc1 +0.43, Sc2 −0.83, Sc3 +0.33, Cu1 −0.24, Cu2 −0.17, Cu3 +0.29.", "At another element's site that isn't called unsure, a coarser mesh of k-points may change the gradient by up to a quarter, or by 0.04 × 10²¹ V/m² where it is small."]}, "run_times": {"this_property": ["r²SCAN single point with electric field gradients, 2 runs (12 atoms, 800 eV cutoff): 28 s (605 k-points) and 44 s (1,125 k-points) on 16 vCPUs (AMD EPYC)."]}}